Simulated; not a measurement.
{"formula": "Sn2TaSe6", "space_group": "C2/m", "property": "orbital make-up of the electronic states", "method": {"name": "r²SCAN+rVV10, with Löwdin's projections of the states", "program": "our DFT code", "known_error": "In our tests on 61 crystals, our DFT code and VASP agreed within 0.05 eV on a centre and 1 point on a share nine times in ten, but another choice of orbitals often changes a share by 10 to 60% of itself, and typically moves a centre by 0.1 eV, or by 0.3 for an early metal's d and 0.7 for a metal's p."}, "notes": ["Our DFT code projects the states on free atoms' orbitals, made orthogonal by Löwdin's method, and our own script averages over energy, so counts and shares are approximate.", "A shell's centre is the mean energy of the middle 80% of its filled states, over all its element's atoms, and its marks are the means around their 10% and 90% points. Its count includes its share of the bonds, so a formally empty shell has one too.", "Energies are from the Fermi level, and states are counted down to −17 eV. A shell may have gaps between its marks, so its centre is a mean and needn't be a level. Weight in a distant band can pull a mark far out, and the centre too.", "Densities of states are of both spins, and are converged to about 5%, except beside narrow peaks and in dips. Those at the Fermi level are averaged over about 0.1 eV, so beside a steep edge they take in its tail.", "The rest of the states lies in shells that aren't named, such as most elements' outer s, or in no orbital, as between the atoms. Most metals' empty p shells aren't projected on, so their neighbours' counts and shares take in part of that weight.", "These states are calculated without spin–orbit coupling, which would split Se 4p, Sn 5p and Ta 5d."], "structure": {"cell": {"a": 16.972, "b": 3.697, "c": 7.62, "beta": 102.41}, "sites": [["Sn", "4i", 0.333, 0, 0.6619], ["Ta", "2a", 0, 0, 0], ["Se", "4i", 0.1557, 0, 0.0694], ["Se", "4i", 0.1681, 0, 0.5939], ["Se", "4i", 0.5009, 0, 0.758]], "relaxed_in": "r²SCAN+rVV10", "starting_structure": "a calculated one from the Alexandria database"}, "values": {"filled_shells": {"Sn 5s": {"electrons_per_atom": 1.4, "centre_eV": -7.88, "lower_mark_eV": -13.5, "upper_mark_eV": -3.1}, "Sn 5p": {"electrons_per_atom": 2.0, "centre_eV": null, "lower_mark_eV": null, "upper_mark_eV": -2.4}, "Ta 5d": {"electrons_per_atom": 3.6, "centre_eV": null, "lower_mark_eV": null, "upper_mark_eV": -0.9}, "Se 4p": {"electrons_per_atom": 4.4, "centre_eV": -3.04, "lower_mark_eV": -5.7, "upper_mark_eV": -1.3}}, "states_at_the_fermi_level_per_eV_per_atom": 0.19, "mean_states_per_eV_per_atom_in_ranges_from_the_fermi_level": {"−1.5 to 0 eV": 0.37, "−0.3 to 0 eV": 0.15, "0 to 0.3 eV": 0.28, "0 to 1.5 eV": 0.38}, "shares_at_the_fermi_level_percent": {"Ta 5d": 52, "Se 4p": 28, "Sn 5s": 12, "Sn 5p": 3, "the rest": 5}, "states_at_the_fermi_level_per_eV_per_atom_of_its_element": {"Sn 5s": 0.1, "Sn 5p": 0.029, "Ta 5d": 0.89, "Se 4p": 0.079}}, "ground_state": {"method": "r²SCAN+rVV10", "program": "our DFT code", "energy_above_hull_meV_per_atom": 43, "magnetic_order": "none"}, "notes_on_the_results": {"notes": ["Part of Sn 5p lies far down, among the s bands, which pull its lower mark down to −13.7 eV, and can pull its centre too, which comes out at −6.00 eV, so neither is given as a value.", "Part of Ta 5d lies far down, among the s bands, which pull its lower mark down to −9.4 eV, and can pull its centre too, which comes out at −3.56 eV, so neither is given as a value.", "Within 1.5 eV of the Fermi level the density of states, per eV and atom and averaged over about 0.1 eV, is highest (0.92) at the lower end of that range. Within 1.5 eV of the Fermi level it is lowest (0.11) at −0.35 eV."]}, "run_times": {"this_property": ["Our DFT code, r²SCAN+rVV10 single point with density of states (9 atoms, 500 k-points, 2,916-point k-mesh for the density of states): 73 s on 16 vCPUs (AMD EPYC)."]}}